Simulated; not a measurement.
{"formula": "SrZrO3", "space_group": "Imma", "property": "Seebeck coefficient against doping and temperature", "of": {"carriers": "holes"}, "method": {"name": "Boltzmann equation at a constant relaxation time, on r²SCAN's bands with spin–orbit coupling", "program": "The DFT code and BoltzTraP2 26.3.1", "known_error": "In our only tests with gaps over 1 eV in r²SCAN, on three oxides and TiCoSb, whose gaps reach 2.2 eV, it fell short of all 14 measured coefficients, typically by a third."}, "notes": ["BoltzTraP2 interpolated the bands from 293 k-points that symmetry leaves distinct, and misses further points near the edges by about 2 meV.", "Each mass is that of one parabolic band with as many holes and the same conductivity or Seebeck coefficient.", "The values without an axis are for grains of all orientations side by side.", "While one sign of carrier conducts, the coefficient depends on how the relaxation time changes with energy, and not on its length. The second set of values has scattering in proportion to the density of states, which in doped crystals missed measurements by more, nearly always falling short, and sometimes had the wrong sign.", "Doping only moves the Fermi level in the static crystal's bands, which is crude at 10²¹ per cm³. Phonon drag and polarons are left out, and whether the crystal can be so doped or so heated isn't calculated.", "The remaining notes are on the crystal's structure and ground state.", "The gap in r²SCAN is typically 20 to 30% too narrow, by our tests."], "caution": "Some of these results are doubtful; see the notes after them.", "structure": {"cell": {"a": 5.825, "b": 8.181, "c": 5.843}, "sites": [["Sr", "4e", 0, 0.25, 0.4895], ["Zr", "4a", 0, 0, 0], ["O", "4e", 0, 0.25, 0.9179], ["O", "8g", 0.25, 0.0451, 0.25]], "relaxed_in": "r²SCAN", "starting_structure": "a calculated one from the Materials Project"}, "values": {"net_doping_per_cm3": [1e+18, 1e+19, 1e+20, 1e+21], "seebeck_coefficient_microvolt_per_K": {"300 K": [737, 539, 345, 173], "600 K": [833, 635, 437, 244], "900 K": [881, 683, 485, 289]}, "seebeck_coefficient_with_scattering_by_density_of_states_microvolt_per_K": {"300 K": [627, 429, 239, 101], "600 K": [755, 557, 360, 179], "900 K": [820, 622, 424, 233]}, "seebeck_coefficient_by_axis_microvolt_per_K": {"a": {"300 K": [715, 517, 324, 159], "600 K": [822, 624, 427, 236], "900 K": [876, 678, 480, 284]}, "b": {"300 K": [811, 612, 413, 212], "600 K": [874, 676, 478, 279], "900 K": [916, 717, 519, 321]}, "c": {"300 K": [733, 535, 341, 168], "600 K": [821, 622, 425, 230], "900 K": [862, 664, 466, 268]}}, "conductivity_over_relaxation_time_1e18_per_ohm_m_s": {"300 K": [0.011, 0.11, 1.1, 11], "600 K": [0.0097, 0.097, 0.96, 9.3], "900 K": [0.0083, 0.083, 0.82, 8.0]}, "conductivity_over_relaxation_time_by_axis_1e18_per_ohm_m_s": {"a": {"300 K": [0.014, 0.14, 1.4, 12], "600 K": [0.01, 0.1, 1.0, 9.7], "900 K": [0.0085, 0.085, 0.85, 8.2]}, "b": {"300 K": [0.005, 0.05, 0.52, 6.4], "600 K": [0.0066, 0.066, 0.66, 6.8], "900 K": [0.0067, 0.067, 0.67, 6.7]}, "c": {"300 K": [0.015, 0.15, 1.5, 14], "600 K": [0.012, 0.12, 1.2, 12], "900 K": [0.0096, 0.096, 0.95, 9.2]}}, "fermi_level_below_the_valence_band_top_eV": {"300 K": [-0.15, -0.09, -0.02, 0.05], "600 K": [-0.36, -0.25, -0.13, 0.0], "900 K": [-0.61, -0.43, -0.25, -0.06]}, "conductivity_mass_in_electron_masses": {"300 K": [2.5, 2.5, 2.5, 2.6], "600 K": [2.9, 2.9, 2.9, 3.0], "900 K": [3.4, 3.4, 3.4, 3.5]}, "seebeck_mass_in_electron_masses": {"300 K": [6.6, 6.6, 6.8, 7.6], "600 K": [7.0, 7.0, 7.0, 7.0], "900 K": [6.7, 6.7, 6.7, 6.7]}, "highest_power_factor_over_relaxation_time_1e10_W_per_m_K2_s": {"300 K": 32, "600 K": 56, "900 K": 67}, "doping_at_that_power_factor_per_cm3": {"300 K": 1e+21, "600 K": 1e+21, "900 K": 1e+21}, "seebeck_coefficient_at_that_power_factor_microvolt_per_K": {"300 K": 173, "600 K": 244, "900 K": 289}, "gap_of_these_bands_eV": 4.14}, "ground_state": {"method": "r²SCAN", "program": "dft", "energy_above_hull_meV_per_atom": 0, "magnetic_order": "none"}, "notes_on_the_results": {"notes": ["The bands have a gap of 4.14 eV, against a gap of 4.15 eV without spin–orbit coupling.", "Within 0.3 eV of their top, the valence bands have maxima at the zone-boundary point k = (0, 1, 0) (one valley), at the zone-boundary point k = (0.5, 0, 0.5) (2 valleys, 0.04 eV lower), at Γ (one valley, 0.15 eV lower), at Γ (one valley, 0.17 eV lower) and further off at other points. Here k is in the reciprocal axes of the conventional cell. Valleys with a barrier of under 15 meV between them count as one.", "The highest power factor is sought among the dopings of 10¹⁷ to 10²¹ per cm³ that give the coefficient the carriers' own sign, and leave the Fermi level within 0.5 eV of the gap. At 300, 600 and 900 K it is still rising at one of those limits."]}, "run_times": {"this_property": ["r²SCAN+SOC single point with band energies, 3 runs (10 atoms, 4×4×4 k-mesh): from 12 s (bands at 58 k-points) to 32 s (bands at 213 k-points) on 16 vCPUs (AMD EPYC), summing to 59 s.", "BoltzTraP2, band interpolation and Boltzmann transport (10 atoms, 12 bands, 293 irreducible k-points): 7 s on 4 vCPUs (Intel Xeon).", "BoltzTraP2, band interpolation and search for valleys (10 atoms, 12 bands, 293 irreducible k-points): 4 s on 4 vCPUs (Intel Xeon).", "Together these used 16 vCPU-minutes."]}}